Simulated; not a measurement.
{"formula": "Cu2MnSn", "space_group": "Fm-3m", "property": "magnetic moments under pressure", "method": {"name": "r²SCAN, from cells of slightly less and more volume with the shape and atoms relaxed, at 0 K", "program": "dft", "known_error": "In our tests of r²SCAN on three strongly magnetic metals, the net moment's fall with pressure was within 12% of the measured one in two of them, but three times too small in YFe₂, and in 29 crystals whose d ln m/d ln V was 1 or more, another meta-GGA found no magnetic order in half, and typically differed by a factor of two in the rest."}, "notes": ["The values leave out spin–orbit coupling.", "The remaining notes are on the crystal's structure and ground state.", "r²SCAN can give a metal moments that are too large, or that the real one lacks, and can choose the wrong order."], "structure": {"cell": {"a": 6.2}, "sites": [["Cu", "8c", 0.25, 0.25, 0.25], ["Mn", "4a", 0, 0, 0], ["Sn", "4b", 0.5, 0.5, 0.5]], "relaxed_in": "r²SCAN", "starting_structure": "a measured one from the Crystallography Open Database"}, "values": {"log_moment_slope_with_log_volume": 0.34, "hydrostatic_bulk_modulus_GPa": 113}, "ground_state": {"method": "r²SCAN", "program": "dft", "energy_above_hull_meV_per_atom": 71, "magnetic_order": "ferromagnetic"}, "notes_on_the_results": {"notes": ["With 2% less and more volume (steps of 0.02 in ln V), and the shape and atoms relaxed, in the same magnetic order, the pressure changes by +2.37 and −2.15 GPa, which is a bulk modulus of 113 GPa.", "The integral of the spin density's size, which is 1.13 μB per atom, changes by −0.70% when squeezed and by +0.66% when stretched, so d ln m/d ln V is 0.34. The net moment changes by −0.024 and +0.019 μB per formula unit."]}, "run_times": {"this_property": ["r²SCAN relaxation in a fixed cell, 3 runs (4 atoms, 15×15×15 k-mesh, spin-polarised, 1 step): 6 to 7 s each on 16 vCPUs (AMD EPYC), summing to 19 s."]}}